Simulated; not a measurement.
{"property": "core-level binding energies and their shifts (XPS)", "surface": "bare Co(0001)", "species": "The face's own top atoms, with nothing added.", "structure_from": "r²SCAN+rVV10 in our DFT code relaxed it.", "series": ["Core levels of the close-packed faces of bare metals, changing the metal", "Core levels of the metals, nitrides and oxides that meet in selective deposition, changing the surface"], "slab": "The slab was cut from the bulk crystal, with 4 atomic layers. The lowest 2 are held at the bulk's places. Here its cell has 64 Co in all, on 0.84 nm².", "definition": "A binding energy is the energy that takes one electron out of that atom's core shell, with the other electrons relaxed and the nuclei held, as in the main line of an X-ray photoelectron spectrum (XPS). It counts from the Fermi level. For a shift from a gas, the clean face's work function is added. A shift is this line less the other, so that a positive one is a higher binding energy. Its initial-state part is the change in the depth of the shell's Kohn–Sham level without a hole, and its final-state part is the rest, which is negative where the hole is better screened. Satellites, multiplets and vibrations are left out.", "method": "Plane-wave PAW DFT in VASP 6.6.1, in r²SCAN, RPBE and PBEsol, all on that one structure, with a cutoff of 450 eV, real-space projectors, Gaussian smearing of 0.15 eV, a shifted 3×3 mesh, and the Coulomb kernel cut off across the vacuum. The PAW file is Co. Each energy is the difference of two self-consistent total energies, with and without the hole (ΔSCF). The hole is spherical and has no spin, and the rest of the core is frozen. The runs are spin-polarised, with a free moment. The electron goes to the Fermi level. Our own classical correction, for a charge and its mirror image with the calculated dipole, takes out the repulsion of the hole's periodic images. Charges are Bader's, from critic2, and count the hole's own. They're only a rough guide to a shift, since a hole makes its atom's basin swell, and the border between two atoms of one element moves easily. A bond here is a distance within about 0.4 Å of the sum of two covalent radii.", "scale": "The calculation gives only differences, so each functional is made to match one measured line of each element, which no shift depends on: Co 2p3/2 at 778.06 eV from the Fermi level in CoTe₂ (as given by Shelke et al., 2025).", "known_errors": "Our lab check was on faces of metals, clean and with atoms or small molecules. r²SCAN missed 19 measured shifts of the substrate's own top atoms by 0.07 eV on average, or 20% of their mean size (RPBE by 0.06 eV and PBEsol by 0.06 eV), and by 0.1 at most, and had the right sign in 15 of the 15 of 0.2 eV or more. It missed 34 binding energies by 0.20 eV on average, or 0.05% (RPBE by 0.26 eV and PBEsol by 0.27 eV), and by 0.7 at most. In a change of those from one species or surface to another it missed by 0.29 eV, or 23% of the changes' mean size. That met our own marks. The scale of Co is set in a metallic crystal, and carries over to other materials less well. On such scales r²SCAN's binding energies of gases were off from measurements by -0.1 to +0.1 eV for Sn, -1.2 to -0.3 eV for Ti, -1.1 to -0.3 eV for Cr, +0.3 to +0.4 eV for Fe and +0.2 to +0.9 eV for Co (at most 0.3%), and no other element was tested. A distance between such a line and another element's has that error too, and shifts between like compounds should be surer. On the molecules by which we chose the PAW files, r²SCAN's shifts differed on average from those of all-electron PySCF, whose whole core relaxes, by 0.04 eV for Co (5%; 2 molecules; 0.17 eV in the final-state part alone). In tests on Al, Cu or Ru, a line moved by 0.02 eV on average and 0.07 at most with the holes twice as far apart, at the same coverage (6 holes, in PBEsol); by 0.01 eV on average and 0.02 at most with a finer k-mesh (6 holes, in PBEsol); by 0.04 eV on average and 0.14 at most with a cutoff of 600 eV and exact projectors (6 holes, in r²SCAN). At the top of a tall species the holes' distance moved one by 0.11 eV. No thicker slab of a metal was tested. A line also depends on its structure: bonds 0.02 Å shorter moved one molecule's Hf 4f by 0.22 eV.", "substrate": {"about": "Its own lines are of a hole in a supercell of 36 atoms of the bulk crystal, at the slab's calculated lattice. The scales' crystals have lattices of their own, so even a pure metal's line can differ a little from the one that sets its scale.", "binding_energy_eV": {"Co 2p3/2": {"r²SCAN": 778.42, "RPBE": 778.29, "PBEsol": 778.35}}, "clean_face's_work_function_eV": {"r²SCAN": 5.01, "RPBE": 4.78, "PBEsol": 5.1}}, "lines": [{"line": "Co 2p3/2", "atom": "Co1", "which_is": "Co bonded to 9 Co", "atoms_like_it_with_itself": 16, "bond_lengths_ang": {"Co": "2.39 to 2.47"}, "height_over_the_clean_face's_outermost_heavy_atom_ang": 0.0, "doubt": "The atom has a moment, so its measured line is split by the hole's spin, and this is only about the mean of those parts.", "binding_energy_eV": {"r²SCAN": 778.28, "RPBE": 778.14, "PBEsol": 778.17}, "shifts": [{"from": "the substrate's own line", "eV": {"r²SCAN": -0.13, "RPBE": -0.15, "PBEsol": -0.18}, "initial-state_part_in_r²SCAN_eV": -0.15, "final-state_part_in_r²SCAN_eV": 0.02}], "in_r²SCAN": {"bader_charge_without_and_with_the_hole_e": [-0.02, -0.12], "moment_without_and_with_the_hole_muB": [1.86, 0.53], "correction_for_the_hole's_images_already_included_eV": 0.0}}, {"line": "Co 2p3/2", "atom": "Co2", "which_is": "Co bonded to 12 Co", "atoms_like_it_with_itself": 16, "bond_lengths_ang": {"Co": "2.39 to 2.51"}, "height_over_the_clean_face's_outermost_heavy_atom_ang": -1.9, "doubt": "The atom has a moment, so its measured line is split by the hole's spin, and this is only about the mean of those parts.", "binding_energy_eV": {"r²SCAN": 778.47, "RPBE": 778.39, "PBEsol": 778.43}, "shifts": [{"from": "the substrate's own line", "eV": {"r²SCAN": 0.06, "RPBE": 0.09, "PBEsol": 0.08}, "initial-state_part_in_r²SCAN_eV": 0.04, "final-state_part_in_r²SCAN_eV": 0.02}], "in_r²SCAN": {"bader_charge_without_and_with_the_hole_e": [0.02, -0.08], "moment_without_and_with_the_hole_muB": [1.8, 0.5], "correction_for_the_hole's_images_already_included_eV": 0.0}}], "agreement_of_the_functionals": {"shifts_whose_sign_they_agree_on": 1, "shifts_whose_sign_they_disagree_on": 0, "other_shifts_within_0.1_eV_of_zero_in_one_or_more": 1, "their_mean_span": "0.04 eV, where the shifts are nearly zero"}, "structure": {"about": "In Å, with z along the outward normal. The atoms with lines are numbered, and the slab's nearest atoms follow.", "cell_ang": [[9.853, 0.0, 0.0], [-4.927, 8.533, 0.0], [0.0, 0.0, 16.0]], "atoms": ["Co1 0.00 0.00 0.00", "Co2 1.23 0.71 -1.92", "Co -1.23 0.71 -1.93", "Co 0.00 -1.42 -1.92", "Co 2.46 0.00 0.00", "Co 1.23 2.13 0.00", "Co 3.70 0.71 -1.93", "Co 2.46 2.84 -1.92", "Co 0.00 2.84 -1.93", "Co 2.46 -1.42 -1.92", "Co -2.46 0.00 0.00", "Co -1.23 -2.13 0.00", "Co -1.23 2.13 0.00", "Co 1.23 -2.13 0.00", "Co 1.23 2.13 -3.99", "Co 0.00 -0.01 -3.99", "Co 2.46 -0.01 -3.99", "Co -2.46 -1.43 -1.92", "Co 3.70 2.13 0.00", "Co 3.70 2.13 -3.99", "Co -1.23 2.13 -3.99", "Co 1.23 -2.14 -3.99"]}, "run_times": ["the ground state of a slab in VASP, in PBEsol and then RPBE and then r²SCAN (64 atoms): 3,043 s on 16 vCPUs (AMD EPYC).", "a core hole of a slab in VASP, in PBEsol and then RPBE and then r²SCAN, 2 runs (64 atoms): 4,723 to 4,847 s each on 16 vCPUs (AMD EPYC).", "the ground state of a crystal in VASP, in PBEsol and then RPBE and then r²SCAN (36 atoms): 3,745 s on 16 vCPUs (AMD EPYC).", "a core hole of a crystal in VASP, in PBEsol and then RPBE and then r²SCAN (36 atoms): 6,808 s on 16 vCPUs (AMD EPYC)."]}